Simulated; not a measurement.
{"property": "core-level binding energies and their shifts (XPS)", "surface": "Ir(111), with a quarter layer of O in fcc hollows (2×2)", "species": "HfCp(NMe2)3 ((cyclopentadienyl)tris(dimethylamido)hafnium), adsorbed whole. Its Hf is bonded to 1 O of the surface; 2 of its H are each bonded to 1 Ir of the surface.", "structure_from": "r²SCAN+rVV10 in our DFT code relaxed it, after a search with a learned potential. It's the lowest structure found in which the adsorbate stays whole, and its reactions, which may lead lower, weren't searched for. In that functional it lies at -2.41 eV from the clean slab and the free adsorbate.", "series": ["Core levels after adsorption of compounds of Hf on Ir(111), with a quarter layer of O in fcc hollows (2×2), changing the ligands", "Core levels after adsorption of HfCp(NMe2)3 on metals with adsorbed O, changing the metal, with its usual cover of O"], "slab": "The slab was cut from the bulk crystal, with 4 atomic layers. The lowest 2 are held at the bulk's places. Here its cell has 64 Ir, 4 O, Hf, 11 C, 23 H and 3 N in all, on 1.02 nm², which makes 0.98 of the added species per nm².", "definition": "A binding energy is the energy that takes one electron out of that atom's core shell, with the other electrons relaxed and the nuclei held, as in the main line of an X-ray photoelectron spectrum (XPS). It counts from the Fermi level. For a shift from a gas, the clean face's work function is added. A shift is this line less the other, so that a positive one is a higher binding energy. Its initial-state part is the change in the depth of the shell's Kohn–Sham level without a hole, and its final-state part is the rest, which is negative where the hole is better screened. Satellites, multiplets and vibrations are left out.", "method": "Plane-wave PAW DFT in VASP 6.6.1, in r²SCAN, RPBE and PBEsol, all on that one structure, with a cutoff of 450 eV, real-space projectors, Gaussian smearing of 0.15 eV, a shifted 3×3 mesh, and the Coulomb kernel cut off across the vacuum. The PAW files are Ir, O, Hf_sv_GW, C, H and N_GW. Each energy is the difference of two self-consistent total energies, with and without the hole (ΔSCF). The hole is spherical and has no spin, and the rest of the core is frozen. The runs have no spin. The electron goes to the Fermi level. Our own classical correction, for a charge and its mirror image with the calculated dipole, takes out the repulsion of the hole's periodic images. Charges are Bader's, from critic2, and count the hole's own. They're only a rough guide to a shift, since a hole makes its atom's basin swell, and the border between two atoms of one element moves easily. So a species' gain of Bader electrons overstates what the hole draws from the slab, most of all where its atom is bonded to the surface. A bond here is a distance within about 0.4 Å of the sum of two covalent radii.", "scale": "The calculation gives only differences, so each functional is made to match one measured line of each element, which no shift depends on: Hf 4f7/2 at 14.2 eV from the Fermi level in hafnium (as given by the X-Ray Data Booklet); N 1s at 405.52 eV in NH3 gas (as given by Jana and Herbert, 2023); C 1s at 290.84 eV in CH4 gas (as given by Wang and Chong, 2025); O 1s at 539.9 eV in H2O gas (as given by Ozaki et al., 2016); Ir 4f7/2 at 60.8 eV from the Fermi level in iridium (as given by the X-Ray Data Booklet).", "known_errors": "Our lab check was on faces of metals, clean and with atoms or small molecules. r²SCAN missed 19 measured shifts of the substrate's own top atoms by 0.07 eV on average, or 20% of their mean size (RPBE by 0.06 eV and PBEsol by 0.06 eV), and by 0.1 at most, and had the right sign in 15 of the 15 of 0.2 eV or more. It missed 34 binding energies by 0.20 eV on average, or 0.05% (RPBE by 0.26 eV and PBEsol by 0.27 eV), and by 0.7 at most. In a change of those from one species or surface to another it missed by 0.29 eV, or 23% of the changes' mean size. That met our own marks. It had no case like this one, with such a species on this sort of substrate, so these values' errors may be larger. A transition metal's own line in a compound is less sure: r²SCAN missed 6 measured shifts of Ti, Cr, Fe and Co between gases by 0.45 eV on average, or 18% (HSE06 by 0.30 eV). The scale of Hf is set in a metallic crystal, and carries over to other materials less well. On such scales r²SCAN's binding energies of gases were off from measurements by -0.1 to +0.1 eV for Sn, -1.2 to -0.3 eV for Ti, -1.1 to -0.3 eV for Cr, +0.3 to +0.4 eV for Fe and +0.2 to +0.9 eV for Co (at most 0.3%), and no other element was tested. A distance between such a line and another element's has that error too, and shifts between like compounds should be surer. On the molecules by which we chose the PAW files, r²SCAN's shifts differed on average from those of all-electron PySCF, whose whole core relaxes, by 0.04 eV for Hf (2%; 3 molecules; 0.25 eV in the final-state part alone), 0.04 eV for N (1%; 8 molecules; 0.02 eV in the final-state part alone), 0.05 eV for C (1%; 10 molecules; 0.03 eV in the final-state part alone) and 0.03 eV for O (2%; 8 molecules; 0.05 eV in the final-state part alone). No all-electron calculation has tested the frozen core of Ir. In tests on Al, Cu or Ru, a line moved by 0.02 eV on average and 0.07 at most with the holes twice as far apart, at the same coverage (6 holes, in PBEsol); by 0.01 eV on average and 0.02 at most with a finer k-mesh (6 holes, in PBEsol); by 0.04 eV on average and 0.14 at most with a cutoff of 600 eV and exact projectors (6 holes, in r²SCAN). At the top of a tall species the holes' distance moved one by 0.11 eV. No thicker slab of a metal was tested. No shift of a surface species from a free molecule was checked against measurements, and such a one also has the error of the face's vacuum level. The lines are for this coverage, and include the field of the species in the other cells. In three PBEsol tests outside metals, a quarter of the coverage moved a line by 0.14 to 0.37 eV, or 14 to 27% of the species' change to the vacuum level. A line also depends on its structure: bonds 0.02 Å shorter moved one molecule's Hf 4f by 0.22 eV.", "substrate": {"about": "Its own lines are of a hole in a supercell of 64 atoms of the bulk crystal, at the slab's calculated lattice. The scales' crystals have lattices of their own, so even a pure metal's line can differ a little from the one that sets its scale.", "binding_energy_eV": {"Ir 4f7/2": {"r²SCAN": 60.81, "RPBE": 60.81, "PBEsol": 60.81}}, "clean_face's_work_function_eV": {"r²SCAN": 5.71, "RPBE": 5.47, "PBEsol": 5.73}, "work_function_with_the_species_in_r²SCAN_eV": 4.09}, "lines": [{"line": "Hf 4f7/2", "atom": "Hf1", "which_is": "Hf in HfCp(NMe2)3, bonded to 3 N and 5 C, and to O of the surface", "atoms_like_it_with_itself": 1, "bond_lengths_ang": {"N": [2.09, 2.16, 2.18], "C": [2.49, 2.5, 2.52, 2.52, 2.54], "surface O": [2.25]}, "height_over_the_clean_face's_outermost_heavy_atom_ang": 2.5, "binding_energy_eV": {"r²SCAN": 15.53, "RPBE": 15.41, "PBEsol": null}, "why_null": {"PBEsol": "Its electrons didn't reach self-consistency."}, "shifts": [{"from": "free HfCp(NMe2)3's Hf bonded to 3 N and 5 C", "eV": {"r²SCAN": 0.8, "RPBE": 0.64}, "initial-state_part_in_r²SCAN_eV": 2.6, "final-state_part_in_r²SCAN_eV": -1.8}], "in_r²SCAN": {"bader_charge_without_and_with_the_hole_e": [2.38, 2.29], "species'_gain_of_bader_electrons_with_the_hole": 0.8, "correction_for_the_hole's_images_already_included_eV": -0.04}}, {"line": "N 1s", "atom": "N2", "which_is": "N in HfCp(NMe2)3, bonded to 2 C and Hf", "atoms_like_it_with_itself": 1, "bond_lengths_ang": {"C": [1.45, 1.45], "Hf": [2.09]}, "height_over_the_clean_face's_outermost_heavy_atom_ang": 4.2, "doubt": "With a hole in every cell the work function is under 2 eV, so the species probably draws too many electrons. In one such test, putting the holes twice as far apart cut those by 30%, and the line by 0.11 eV. The hole draws much of an electron from the slab, although it lies over 4 Å above the surface. That state may be weak in a spectrum, whose main line would then lie higher.", "binding_energy_eV": {"r²SCAN": 397.27, "RPBE": 397.38, "PBEsol": null}, "why_null": {"PBEsol": "Its electrons didn't reach self-consistency."}, "shifts": [{"from": "free HfCp(NMe2)3's N bonded to 2 C and Hf (the mean of 3 such atoms, at 402.88 eV in r²SCAN, which lie from 402.71 to 402.98)", "eV": {"RPBE": 0.03}, "initial-state_part_in_r²SCAN_eV": 1.58, "final-state_part_in_r²SCAN_eV": -1.47}], "in_r²SCAN": {"bader_charge_without_and_with_the_hole_e": [-1.27, -1.18], "species'_gain_of_bader_electrons_with_the_hole": 0.67, "correction_for_the_hole's_images_already_included_eV": -0.23}}, {"line": "N 1s", "atom": "N3", "which_is": "N in HfCp(NMe2)3, bonded to 2 C and Hf", "atoms_like_it_with_itself": 2, "bond_lengths_ang": {"C": [1.36, 1.46], "Hf": [2.18]}, "height_over_the_clean_face's_outermost_heavy_atom_ang": 2.3, "binding_energy_eV": {"r²SCAN": 397.4, "RPBE": 397.45, "PBEsol": null}, "why_null": {"PBEsol": "Its electrons didn't reach self-consistency."}, "shifts": [{"from": "free HfCp(NMe2)3's N bonded to 2 C and Hf (the mean of 3 such atoms, at 402.88 eV in r²SCAN, which lie from 402.71 to 402.98)", "eV": {"r²SCAN": 0.23, "RPBE": 0.09}, "initial-state_part_in_r²SCAN_eV": 2.64, "final-state_part_in_r²SCAN_eV": -2.41}], "in_r²SCAN": {"bader_charge_without_and_with_the_hole_e": [-1.3, -1.23], "species'_gain_of_bader_electrons_with_the_hole": 0.7, "correction_for_the_hole's_images_already_included_eV": -0.02}}, {"line": "C 1s", "atom": "C4", "which_is": "C in HfCp(NMe2)3, bonded to 3 H and N", "atoms_like_it_with_itself": 4, "bond_lengths_ang": {"H": [1.09, 1.1, 1.1], "N": [1.45]}, "height_over_the_clean_face's_outermost_heavy_atom_ang": 5.1, "doubt": "With a hole in every cell the work function is under 2 eV, so the species probably draws too many electrons. In one such test, putting the holes twice as far apart cut those by 30%, and the line by 0.11 eV. The hole draws much of an electron from the slab, although it lies over 4 Å above the surface. That state may be weak in a spectrum, whose main line would then lie higher.", "binding_energy_eV": {"r²SCAN": 285.37, "RPBE": 285.43, "PBEsol": null}, "why_null": {"PBEsol": "Its electrons didn't reach self-consistency."}, "shifts": [{"from": "free HfCp(NMe2)3's C bonded to 3 H and N", "eV": {"r²SCAN": 0.33, "RPBE": 0.23}, "initial-state_part_in_r²SCAN_eV": 1.51, "final-state_part_in_r²SCAN_eV": -1.18}], "in_r²SCAN": {"bader_charge_without_and_with_the_hole_e": [0.4, -0.77], "species'_gain_of_bader_electrons_with_the_hole": 0.69, "range_of_the_like_atoms'_initial-state_shifts_from_this_one_eV": [-0.02, 0.27], "correction_for_the_hole's_images_already_included_eV": -0.27}}, {"line": "C 1s", "atom": "C5", "which_is": "C in HfCp(NMe2)3, bonded to 3 H and N", "atoms_like_it_with_itself": 2, "bond_lengths_ang": {"H": [1.09, 1.1, 1.27], "N": [1.36]}, "height_over_the_clean_face's_outermost_heavy_atom_ang": 1.7, "binding_energy_eV": {"r²SCAN": 284.72, "RPBE": 284.69, "PBEsol": null}, "why_null": {"PBEsol": "Its electrons didn't reach self-consistency."}, "shifts": [{"from": "free HfCp(NMe2)3's C bonded to 3 H and N", "eV": {"r²SCAN": -0.32, "RPBE": -0.51}, "initial-state_part_in_r²SCAN_eV": 2.7, "final-state_part_in_r²SCAN_eV": -3.02}], "in_r²SCAN": {"bader_charge_without_and_with_the_hole_e": [0.5, -0.67], "species'_gain_of_bader_electrons_with_the_hole": 0.72, "range_of_the_like_atoms'_initial-state_shifts_from_this_one_eV": [0.0, 0.09], "correction_for_the_hole's_images_already_included_eV": 0.0}}, {"line": "C 1s", "atom": "C6", "which_is": "C in HfCp(NMe2)3, bonded to H, 2 C and Hf", "atoms_like_it_with_itself": 5, "bond_lengths_ang": {"H": [1.08], "C": [1.41, 1.42], "Hf": [2.52]}, "height_over_the_clean_face's_outermost_heavy_atom_ang": 3.3, "binding_energy_eV": {"r²SCAN": 284.51, "RPBE": 284.53, "PBEsol": null}, "why_null": {"PBEsol": "Its electrons didn't reach self-consistency."}, "shifts": [{"from": "free HfCp(NMe2)3's C bonded to H, 2 C and Hf", "eV": {"r²SCAN": 0.29, "RPBE": 0.17}, "initial-state_part_in_r²SCAN_eV": 1.75, "final-state_part_in_r²SCAN_eV": -1.46}], "in_r²SCAN": {"bader_charge_without_and_with_the_hole_e": [-0.2, -1.29], "species'_gain_of_bader_electrons_with_the_hole": 0.61, "range_of_the_like_atoms'_initial-state_shifts_from_this_one_eV": [-0.12, 0.05], "correction_for_the_hole's_images_already_included_eV": -0.1}}, {"line": "O 1s", "atom": "O7", "which_is": "surface O bonded to 3 Ir, and to Hf of the species", "atoms_like_it_with_itself": 1, "bond_lengths_ang": {"Ir": [2.13, 2.16, 2.17], "species Hf": [2.25]}, "height_over_the_clean_face's_outermost_heavy_atom_ang": 0.2, "binding_energy_eV": {"r²SCAN": 530.12, "RPBE": 530.21, "PBEsol": null}, "why_null": {"PBEsol": "Its electrons didn't reach self-consistency."}, "in_r²SCAN": {"bader_charge_without_and_with_the_hole_e": [-1.01, -0.74], "correction_for_the_hole's_images_already_included_eV": 0.0}}, {"line": "Ir 4f7/2", "atom": "Ir8", "which_is": "surface Ir bonded to H and 9 Ir", "atoms_like_it_with_itself": 2, "bond_lengths_ang": {"H": [1.74], "Ir": "2.70 to 2.73"}, "height_over_the_clean_face's_outermost_heavy_atom_ang": -1.2, "binding_energy_eV": {"r²SCAN": 60.37, "RPBE": 60.37, "PBEsol": null}, "why_null": {"PBEsol": "Its electrons didn't reach self-consistency."}, "shifts": [{"from": "the substrate's own line", "eV": {"r²SCAN": -0.44, "RPBE": -0.44}, "initial-state_part_in_r²SCAN_eV": -0.53, "final-state_part_in_r²SCAN_eV": 0.09}], "in_r²SCAN": {"bader_charge_without_and_with_the_hole_e": [-0.04, -0.21], "correction_for_the_hole's_images_already_included_eV": 0.0}}], "agreement_of_the_functionals": {"shifts_whose_sign_they_agree_on": 5, "shifts_whose_sign_they_disagree_on": 0, "other_shifts_within_0.1_eV_of_zero_in_one_or_more": 2, "their_mean_span": "0.11 eV, or 31% of the shifts' mean size"}, "clean_face's_top_atoms'_binding_energies_in_r²SCAN_eV": ["O bonded to 3 Ir, 0.0 Å deep: 530.22", "Ir bonded to O and 9 Ir, 1.2 Å deep: 60.71", "Ir bonded to 9 Ir, 1.3 Å deep: 60.08", "Ir bonded to 12 Ir, 3.4 Å deep: 60.88"], "structure": {"about": "In Å, with z along the outward normal. The atoms with lines are numbered, and the rest of the species and the slab's nearest atoms follow.", "cell_ang": [[10.844, 0.0, 0.0], [-5.422, 9.391, 0.0], [0.0, 0.0, 24.0]], "atoms": ["Hf1 0.00 0.00 0.00", "N2 1.19 0.07 1.72", "N3 0.61 2.08 -0.21", "C4 1.04 1.18 2.65", "C5 -0.16 3.08 -0.72", "C6 -1.88 -1.43 0.88", "O7 0.05 0.08 -2.24", "Ir8 2.72 -1.50 -3.70", "C -2.35 -0.92 -0.36", "C -1.73 -0.34 1.77", "C -2.08 0.84 1.08", "C -2.47 0.48 -0.24", "H -2.57 -1.51 -1.25", "H -1.69 -2.47 1.10", "H -1.38 -0.41 2.79", "H -2.05 1.84 1.48", "H -2.80 1.15 -1.02", "C 2.36 -1.65 -0.70", "N 1.06 -1.85 -0.36", "C 0.61 -3.22 -0.25", "H 3.05 -2.47 -0.52", "H 2.51 -1.60 -1.97", "H 2.77 -0.67 -0.45", "H -0.32 -3.38 -0.81", "H 1.35 -3.92 -0.64", "H 0.41 -3.48 0.80", "C 1.78 -1.03 2.46", "H 0.58 2.05 2.18", "H 0.43 0.90 3.53", "H 2.02 1.50 3.05", "H 1.13 -1.35 3.29", "H 1.95 -1.89 1.82", "H 2.74 -0.73 2.91", "C 2.02 2.43 -0.13", "H 0.02 3.16 -1.97", "H -1.23 2.93 -0.69", "H 0.15 4.11 -0.49", "H 2.54 1.76 0.54", "H 2.15 3.47 0.20", "H 2.49 2.36 -1.13", "Ir 0.02 3.20 -3.70", "Ir 1.41 0.87 -3.68", "Ir 0.01 -1.53 -3.68", "Ir -1.36 0.86 -3.70", "O 2.75 -4.62 -2.41", "Ir -2.68 -1.49 -3.74", "Ir 2.75 3.16 -3.67", "Ir 2.74 -3.06 -5.90", "Ir 1.38 -0.71 -5.91", "Ir 4.08 -0.71 -5.89", "Ir 1.34 -3.84 -3.68", "Ir 4.14 -3.81 -3.67", "Ir 4.05 0.88 -3.65", "Ir 5.45 -1.55 -3.65", "O -2.70 -4.61 -2.41", "Ir -4.01 0.88 -3.66", "Ir -1.29 -3.82 -3.66", "O 5.44 0.06 -2.41", "Ir -2.71 3.15 -3.67", "Ir 6.75 -3.80 -3.66"]}, "run_times": ["the ground state of a slab in VASP, in PBEsol and then RPBE and then r²SCAN (106 atoms): 5,421 s on 16 vCPUs (AMD EPYC).", "a core hole of a slab in VASP, in PBEsol and then RPBE and then r²SCAN, 8 runs (106 atoms): 2,125 to 4,791 s each on 16 vCPUs (AMD EPYC)."]}